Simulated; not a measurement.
{"series": "RuF5* + Zn* → RuF4* + ZnF* on Ru(0001)", "what_changes": "the layer that covers the face", "about": "These values are gathered from the members' own records, and the series may have further members that aren't given here. A pair of members is compared in the methods that have both. The methods disagree on it if two put it in opposite orders, each by more than any stated margin, and it's otherwise too close to tell if one is within that margin. Signs are counted likewise. A percentage is null where the mean size is within the margin. Agreement between methods doesn't show that they're right.", "quantities": [{"quantity": "the top above the reactants, in eV", "methods_and_checks": ["Plane-wave PAW DFT. rev-vdW-DF2 made the structures and vibrations, from starts that learned potentials proposed, and r²SCAN+rVV10, optB88-vdW and RPBE are single points on those structures. optB88-vdW is close kin to rev-vdW-DF2, so their agreement shows little. RPBE has no dispersion, so it binds large fragments too weakly, to the slab and to each other. A star marks what is adsorbed. Energies are electronic, with no zero-point energy unless they say so. PET-MAD ran with D3 dispersion. A covered cell keeps its whole layer, and no barrier to getting through that is counted. Against 15 barriers of small molecules on Ru, Rh, Ir and NiAl, derived from measurements (three are those of functionals that match molecular beams, one of them RPBE), the mean absolute error was 0.41 eV (46% of the mean size) in rev-vdW-DF2, 0.50 (55%) in r²SCAN+rVV10, 0.35 (39%) in optB88-vdW and 0.16 (18%) in RPBE. On average rev-vdW-DF2 put the 7 from the gas 0.56 eV (77%) too low, the 5 splittings on the surface 0.29 eV (31%) too low and the 3 recombinations 0.28 eV (22%) too high. In rev-vdW-DF2, 29 differences between them of over 0.2 eV (0.87 on average) were 58% off, and 86% had the right sign. So rev-vdW-DF2 missed our pass mark (0.2 eV and 25%, with differences under 50% off and 85% right in sign). RPBE met it. Trends between faces are barely tested. No measured case had a halogen, a precursor or a large ligand, or was on Mo or a silicide. That check is of clean faces. Among spectators only two values were checked, water's binding among O on Ru and CO's barrier to burning among O on Rh (with 0.44 of a layer, against the measured 0.5), and the mean absolute error was 0.18 eV (20% of the mean size) in rev-vdW-DF2, 0.33 (37%) in r²SCAN+rVV10, 0.18 (21%) in optB88-vdW and 0.27 (30%) in RPBE. These are too few for a pass."], "members": [{"member": "none", "rev-vdW-DF2": 0.11, "r²SCAN+rVV10": 0.06, "optB88-vdW": 0.06, "RPBE": 0.03}, {"member": "Zn*, 16 in the cell, or 15.7 a nm²", "note": "On the lowest proposed path DFT found no saddle, and its start relaxed straight to the products. Its own record lists doubts.", "rev-vdW-DF2": 0.08, "r²SCAN+rVV10": -0.16, "optB88-vdW": 0.02, "RPBE": 0.3}], "agreement": {"margin": 0.05, "all methods but RPBE": {"on_each_member's_sign": {"agree": 1, "disagree": 1}, "on_each_pair's_order": {"agree": 0, "disagree": 0, "too_close_to_tell": 1}}, "all methods": {"on_each_member's_sign": {"agree": 0, "disagree": 1, "too_close_to_tell": 1}, "on_each_pair's_order": {"agree": 0, "disagree": 1}}, "r²SCAN+rVV10 against rev-vdW-DF2": {"on_each_member's_sign": {"agree": 1, "disagree": 1}, "on_each_pair's_order": {"agree": 0, "disagree": 0, "too_close_to_tell": 1}, "mean_difference": -0.145, "mean_absolute_difference_as_percent_of_the_mean_size": 152.6, "mean_absolute_difference_in_changes_between_members_as_percent_of_their_mean_size": null}, "optB88-vdW against rev-vdW-DF2": {"on_each_member's_sign": {"agree": 1, "disagree": 0, "too_close_to_tell": 1}, "on_each_pair's_order": {"agree": 0, "disagree": 0, "too_close_to_tell": 1}, "mean_difference": -0.055, "mean_absolute_difference_as_percent_of_the_mean_size": 57.9, "mean_absolute_difference_in_changes_between_members_as_percent_of_their_mean_size": null}, "RPBE against rev-vdW-DF2": {"on_each_member's_sign": {"agree": 1, "disagree": 0, "too_close_to_tell": 1}, "on_each_pair's_order": {"agree": 0, "disagree": 0, "too_close_to_tell": 1}, "mean_difference": 0.07, "mean_absolute_difference_as_percent_of_the_mean_size": 157.9, "mean_absolute_difference_in_changes_between_members_as_percent_of_their_mean_size": null}}}]}